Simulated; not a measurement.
{"material": "amorphous Y₀.₆Lu₀.₄O₁.₅ on GaP", "family": "amorphous insulators on silicon, germanium and other cubic channels", "design": {"channel": "GaP", "host": "Y", "guest": "Lu", "share": 0.4, "nitrogen": 0}, "what": "one cell of amorphous Y₀.₆Lu₀.₄O₁.₅", "formula": "Lu16Y24O60", "method": "Quenched from the melt with the learned potential PET-MAD, which also gave the vibrations, and relaxed with its cell in r²SCAN (our DFT code). The gap with vibrations is from one snapshot, so its difference from the gap at rest is noisy. A gap is at Γ. It passes over one filled level for every 20 anions, and up to as many empty ones that are spread over fewer than ten atoms. The optical permittivity is from r²SCAN in VASP.", "check_against_measurements": {"summary": "This method failed its check, against internal photoemission from one group on 12 channels and photoemission from seven groups on silicon. Between channels, a change in the insulator's conduction edge over the channel's valence edge was 0.68 eV off (root mean square), where 0.5 was allowed and predicting no change gives 0.70. A change of insulator was 0.69 eV off for electrons, against 0.64, and 0.87 for holes, against 0.92. Without silica, both were about twice as far off as predicting no change. Against internal photoemission, the conduction edges of insulators other than silica lay 0.5 eV too low on silicon, on average, and 0.5 eV too high on germanium. Barriers for holes were 0.7 eV too high on average, and Al₂O₃'s and HfO₂'s on silicon 0.9 to 2.3 eV too high. Nine of the alloy channels weren't compared, SiGe among them. The channel's gap, which the barrier for electrons subtracts, is unchecked, as are the density, the permittivity and the bonds.", "properties": {}}, "caveats": ["By our own rule, a cell is partly crystallised if its cations' strongest Bragg peak is over half a perfect crystal's. Glassy ones have 0.15 to 0.4 of it, and some lie between.", "The hybrid's gaps of these glasses can miss those of real films by about 2 eV either way. Silica's is 9.9 eV against a measured 8.9 (Afanas'ev and Stesmans, 2000)."], "quench_ps": 14.1, "partly_crystallised": true, "density_g_cm3": 6.701, "optical_permittivity_zz": 3.702, "gap_ev": {"r2scan": 3.826, "hse06": 4.881, "dielectric_dependent_pbe0": 5.79, "dielectric_dependent_pbe0_with_vibrations": 5.552}, "cations": {"Lu": {"anions_around": 6.0, "median_bond_angstrom": 2.22}, "Y": {"anions_around": 6.167, "median_bond_angstrom": 2.281}}, "largest_force_left_ev_angstrom": 0.024, "structure_from_learned_potential": {"lattice_angstrom": [[11.354, 0.0, 0.0], [0.0, 11.354, 0.0], [0.0, 0.0, 11.354]], "sites_fractional": [["Lu", 0.378, 0.7068, 0.7267], ["O", 0.8807, 0.3371, 0.0789], ["O", 0.3625, 0.3112, 0.7602], ["Y", 0.3636, 0.5511, 0.4421], ["Lu", 0.8045, 0.6186, 0.3421], ["Y", 0.4716, 0.2765, 0.6042], ["Y", 0.4593, 0.0923, 0.3228], ["Y", 0.6373, 0.9338, 0.1293], ["O", 0.3083, 0.1935, 0.2633], ["O", 0.2625, 0.6137, 0.6052], ["O", 0.7366, 0.4798, 0.4634], ["Y", 0.6776, 0.7364, 0.8952], ["O", 0.1075, 0.3319, 0.3093], ["Y", 0.92, 0.7362, 0.0858], ["O", 0.4026, 0.3125, 0.0038], ["Y", 0.2751, 0.1789, 0.874], ["Y", 0.8109, 0.1794, 0.1678], ["O", 0.2058, 0.0022, 0.9642], ["Lu", 0.6326, 0.3727, 0.322], ["Y", 0.0245, 0.9324, 0.3623], ["O", 0.195, 0.5107, 0.1077], ["O", 0.8925, 0.8036, 0.2858], ["Y", 0.4776, 0.4375, 0.8717], ["O", 0.5065, 0.8174, 0.8546], ["Y", 0.9768, 0.217, 0.4016], ["Lu", 0.2953, 0.3507, 0.1499], ["O", 0.8267, 0.6133, 0.9565], ["O", 0.2654, 0.7937, 0.8493], ["Y", 0.7396, 0.465, 0.0537], ["Lu", 0.7472, 0.8821, 0.3723], ["Lu", 0.0238, 0.1611, 0.6869], ["O", 0.3192, 0.5529, 0.8426], ["Y", 0.7167, 0.1334, 0.4926], ["O", 0.8846, 0.208, 0.8273], ["Lu", 0.2755, 0.7915, 0.2884], ["Lu", 0.2295, 0.6481, 0.981], ["O", 0.9548, 0.9873, 0.7551], ["Lu", 0.1, 0.6709, 0.5379], ["O", 0.3823, 0.9257, 0.3788], ["O", 0.1175, 0.2814, 0.8033], ["Lu", 0.513, 0.6263, 0.1841], ["O", 0.6774, 0.0369, 0.2852], ["O", 0.1152, 0.0902, 0.4654], ["O", 0.3504, 0.7446, 0.1014], ["O", 0.6355, 0.7809, 0.246], ["Y", 0.7344, 0.3039, 0.7524], ["Y", 0.0741, 0.5127, 0.263], ["O", 0.6219, 0.1645, 0.669], ["O", 0.5722, 0.5821, 0.9912], ["O", 0.3259, 0.3828, 0.526], ["O", 0.3652, 0.1354, 0.5124], ["O", 0.5008, 0.6433, 0.5831], ["Y", 0.2628, 0.9792, 0.5481], ["O", 0.0484, 0.5299, 0.6771], ["O", 0.865, 0.2343, 0.5818], ["Y", 0.5456, 0.9831, 0.7265], ["Lu", 0.2332, 0.2484, 0.4344], ["O", 0.5766, 0.4257, 0.6933], ["O", 0.0886, 0.3103, 0.5596], ["O", 0.408, 0.8721, 0.6298], ["O", 0.6308, 0.9551, 0.527], ["O", 0.6359, 0.2841, 0.1601], ["O", 0.4373, 0.4583, 0.2697], ["O", 0.7664, 0.6997, 0.7304], ["O", 0.4338, 0.6953, 0.3415], ["O", 0.7046, 0.0875, 0.0284], ["Y", 0.836, 0.0283, 0.9023], ["O", 0.0055, 0.768, 0.6795], ["Lu", 0.5489, 0.193, 0.0175], ["Lu", 0.1125, 0.8974, 0.8224], ["O", 0.6428, 0.3339, 0.9194], ["Lu", 0.0053, 0.2726, 0.9609], ["O", 0.2013, 0.6213, 0.3595], ["Lu", 0.9329, 0.625, 0.7926], ["O", 0.6754, 0.5331, 0.2253], ["O", 0.1584, 0.8358, 0.4618], ["O", 0.821, 0.4732, 0.714], ["Y", 0.9251, 0.4299, 0.5629], ["O", 0.188, 0.0452, 0.7205], ["O", 0.5615, 0.2347, 0.4281], ["Y", 0.1303, 0.0758, 0.1321], ["O", 0.7985, 0.2598, 0.3465], ["O", 0.9684, 0.0994, 0.0264], ["O", 0.7285, 0.7328, 0.4866], ["O", 0.9739, 0.0929, 0.2594], ["Y", 0.5148, 0.8058, 0.4766], ["O", 0.1753, 0.2423, 0.0418], ["O", 0.97, 0.5687, 0.4337], ["Lu", 0.6748, 0.5742, 0.6129], ["O", 0.0517, 0.7246, 0.9407], ["O", 0.1404, 0.8972, 0.2093], ["Y", 0.3749, 0.9082, 0.9746], ["O", 0.7811, 0.8531, 0.0152], ["O", 0.4487, 0.0732, 0.875], ["O", 0.4695, 0.0233, 0.1217], ["Y", 0.8365, 0.8669, 0.6452], ["O", 0.7165, 0.9289, 0.7836], ["O", 0.8683, 0.9828, 0.4813], ["Y", 0.2129, 0.4257, 0.6908], ["O", 0.9123, 0.5784, 0.1876]]}, "structure_after_r2scan": {"lattice_angstrom": [[11.639, -0.593, -0.254], [-0.593, 11.324, -0.318], [-0.254, -0.318, 11.126]], "sites_fractional": [["Lu", 0.3861, 0.7008, 0.7249], ["O", 0.9095, 0.3713, 0.0781], ["O", 0.3646, 0.3044, 0.7574], ["Y", 0.3096, 0.5225, 0.4012], ["Lu", 0.8126, 0.6222, 0.3512], ["Y", 0.4581, 0.2848, 0.5982], ["Y", 0.4198, 0.0882, 0.3112], ["Y", 0.6634, 0.9598, 0.144], ["O", 0.2746, 0.1665, 0.2459], ["O", 0.2653, 0.6066, 0.5851], ["O", 0.7195, 0.4768, 0.4519], ["Y", 0.6824, 0.7429, 0.8998], ["O", 0.1869, 0.3762, 0.3029], ["Y", 0.9327, 0.7515, 0.0964], ["O", 0.4159, 0.3065, 0.0104], ["Y", 0.2895, 0.1705, 0.8774], ["Y", 0.8412, 0.2176, 0.1723], ["O", 0.2208, 0.9871, 0.9773], ["Lu", 0.5981, 0.3982, 0.3105], ["Y", 0.0256, 0.9192, 0.3669], ["O", 0.161, 0.4694, 0.0595], ["O", 0.8717, 0.8072, 0.2876], ["Y", 0.4848, 0.4375, 0.8749], ["O", 0.5136, 0.8227, 0.866], ["Y", 0.9396, 0.162, 0.437], ["Lu", 0.2852, 0.3507, 0.142], ["O", 0.8246, 0.6258, 0.9582], ["O", 0.2688, 0.7817, 0.8427], ["Y", 0.7524, 0.4817, 0.0654], ["Lu", 0.7445, 0.8835, 0.3902], ["Lu", 0.0498, 0.1311, 0.6911], ["O", 0.3263, 0.5449, 0.8341], ["Y", 0.6693, 0.1362, 0.4889], ["O", 0.8906, 0.2164, 0.8225], ["Lu", 0.2507, 0.7751, 0.2737], ["Lu", 0.22, 0.6313, 0.9651], ["O", 0.9715, 0.9795, 0.7873], ["Lu", 0.1011, 0.6642, 0.5437], ["O", 0.3622, 0.9172, 0.3738], ["O", 0.1354, 0.2718, 0.7996], ["Lu", 0.509, 0.6425, 0.1809], ["O", 0.7473, 0.0665, 0.306], ["O", 0.1066, 0.0727, 0.5047], ["O", 0.3352, 0.7361, 0.0956], ["O", 0.6024, 0.8134, 0.2602], ["Y", 0.7363, 0.3047, 0.7537], ["Y", 0.034, 0.472, 0.2461], ["O", 0.5954, 0.1674, 0.6667], ["O", 0.5714, 0.5967, 0.994], ["O", 0.3124, 0.3733, 0.5237], ["O", 0.346, 0.1369, 0.4935], ["O", 0.5207, 0.6654, 0.6006], ["Y", 0.2645, 0.9736, 0.5552], ["O", 0.0546, 0.5216, 0.6843], ["O", 0.8171, 0.2387, 0.5669], ["Y", 0.5513, 0.9807, 0.7367], ["Lu", 0.2043, 0.2315, 0.4227], ["O", 0.5763, 0.4302, 0.6971], ["O", 0.0662, 0.2911, 0.5517], ["O", 0.4042, 0.8739, 0.632], ["O", 0.6211, 0.9517, 0.5181], ["O", 0.672, 0.3086, 0.1704], ["O", 0.4334, 0.4589, 0.2513], ["O", 0.7748, 0.6981, 0.7409], ["O", 0.4016, 0.6812, 0.3333], ["O", 0.7153, 0.1065, 0.0315], ["Y", 0.8431, 0.0443, 0.9081], ["O", 0.0103, 0.7613, 0.6829], ["Lu", 0.5625, 0.2007, 0.0223], ["Lu", 0.1203, 0.8774, 0.8312], ["O", 0.649, 0.3444, 0.9228], ["Lu", 0.0315, 0.2971, 0.9592], ["O", 0.1665, 0.615, 0.3301], ["Lu", 0.9317, 0.6179, 0.795], ["O", 0.6653, 0.5605, 0.2265], ["O", 0.1529, 0.8268, 0.4591], ["O", 0.82, 0.4713, 0.7003], ["Y", 0.9185, 0.4161, 0.5452], ["O", 0.1987, 0.0334, 0.7325], ["O", 0.544, 0.2378, 0.4043], ["Y", 0.126, 0.068, 0.1269], ["O", 0.9175, 0.3233, 0.3367], ["O", 0.9662, 0.1339, 0.0465], ["O", 0.7512, 0.7349, 0.4969], ["O", 0.0165, 0.0926, 0.2819], ["Y", 0.49, 0.8025, 0.4697], ["O", 0.1821, 0.2238, 0.0278], ["O", 0.9647, 0.5659, 0.4364], ["Lu", 0.6741, 0.5746, 0.6114], ["O", 0.0566, 0.7172, 0.9411], ["O", 0.1035, 0.8679, 0.1941], ["Y", 0.3841, 0.9041, 0.98], ["O", 0.7898, 0.8689, 0.0293], ["O", 0.4578, 0.0718, 0.8835], ["O", 0.4947, 0.0328, 0.1331], ["Y", 0.8482, 0.8576, 0.6571], ["O", 0.723, 0.9322, 0.7789], ["O", 0.8833, 0.9784, 0.5039], ["Y", 0.2129, 0.4197, 0.6883], ["O", 0.9034, 0.589, 0.1875]]}, "run_times": ["r²SCAN and HSE06 on the channel's crystal in our DFT code (8 atoms): 15 s on 16 vCPUs (AMD EPYC).", "melt, quench and vibrations of the glass with PET-MAD, 6 runs (100 atoms): 1,882 to 2,860 s each on 4 vCPUs (AMD EPYC).", "r²SCAN relaxation of the glass in our DFT code, 6 runs (100 atoms): 301 to 1,227 s each on 16 vCPUs (AMD EPYC, Intel Xeon).", "levels of the glass in our DFT code, once with HSE06 and twice with dielectric-dependent PBE0, 6 runs (100 atoms): 494 to 802 s each on 16 vCPUs (AMD EPYC, Intel Xeon).", "melt and quench of the insulator on the channel with PET-MAD, 10 runs (215 atoms): 1,007 to 3,226 s each on 16 vCPUs (AMD EPYC).", "r²SCAN relaxation of the stack in our DFT code, 10 runs (215 atoms): 233 to 725 s each on 16 vCPUs (AMD EPYC, Intel Xeon)."]}